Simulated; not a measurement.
{"material": "amorphous Al₇₁Si₁₅Ca₁₄ oxide", "nominal_atomic_percent": {"Al": 28.34, "Ca": 5.59, "O": 60.08, "Si": 5.99}, "how_its_cells_were_made": "The learned potential PET-MAD-S 1.6 cooled 6 melts of about 99 atoms (starting temperature 3200 to 3700 K) at 70 to 81 K/ps, with its pressure corrected to DFT's, to 45% of their starting temperature, and then to 300 K in a few ps. VASP, in r²SCAN+rVV10 without spin, then relaxed each glass's atoms and volume at 0 K. Springs kept the hot anions from pairing. So fast a quench leaves more disorder than a real glass has, and the composition may really crystallise or unmix.", "cell": "Number 3 of 6. One cell's values scatter about the glass's.", "atoms_in_the_cell": {"Al": 28, "Ca": 6, "O": 60, "Si": 6}, "structure": {"method": "A learned potential's quench, last relaxed in r²SCAN+rVV10 by our DFT code.", "cubic_cell_side_angstrom": 10.867, "positions_angstrom": {"Al": [[1.79, 10.73, 1.1], [7.59, 2.97, 1.54], [9.52, 9.79, 0.08], [5.6, 9.95, 5.14], [10.08, 9.23, 7.76], [7.07, 1.86, 4.4], [6.91, 4.34, 10.34], [4.98, 0.49, 8.22], [7.11, 8.09, 1.2], [8.88, 10.47, 5.06], [9.58, 2.73, 4.9], [1.75, 10.72, 8.82], [0.86, 6.85, 7.84], [2.62, 8.19, 10.2], [3.3, 9.76, 3.19], [5.19, 4.04, 5.25], [0.18, 9.67, 3.04], [3.9, 1.51, 4.32], [2.86, 1.63, 7.2], [5.12, 5.23, 8.09], [7.03, 0.98, 10.06], [0.34, 2.47, 7.65], [0.95, 6.73, 2.08], [7.68, 4.97, 5.88], [6.1, 5.61, 2.41], [3.14, 5.71, 1.45], [4.85, 9.93, 0.38], [7.15, 10.09, 7.64]], "Ca": [[3.88, 6.66, 4.25], [7.84, 10.78, 2.34], [10.46, 6.51, 5.02], [9.4, 6.77, 10.61], [3.5, 3.09, 9.72], [1.65, 9.9, 5.77]], "O": [[2.3, 1.53, 0.7], [9.25, 3.23, 1.77], [0.51, 10.36, 7.69], [10.24, 4.18, 4.03], [5.94, 8.25, 4.74], [3.02, 8.62, 4.43], [7.17, 2.6, 10.7], [7.87, 3.36, 5.1], [3.35, 2.43, 2.98], [3.47, 9.85, 1.43], [5.53, 10.14, 6.89], [8.34, 9.01, 3.97], [1.83, 3.21, 6.86], [10.32, 2.06, 6.27], [5.25, 0.4, 10.16], [0.92, 3.19, 2.19], [6.17, 9.52, 1.42], [9.06, 5.02, 6.95], [2.1, 7.03, 0.64], [8.31, 5.02, 9.53], [10.25, 3.37, 8.75], [8.06, 6.52, 5.05], [4.65, 6.35, 1.89], [5.35, 2.34, 4.94], [8.31, 0.19, 0.07], [1.4, 5.8, 6.48], [6.07, 4.73, 6.65], [1.6, 1.63, 8.63], [8.68, 9.87, 6.81], [6.69, 7.1, 10.68], [10.71, 7.88, 6.83], [10.55, 10.1, 4.65], [7.13, 7.07, 2.67], [2.78, 1.06, 5.56], [5.46, 6.9, 8.25], [2.19, 5.85, 2.92], [6.84, 9.03, 8.99], [3.04, 4.05, 0.88], [9.83, 8.91, 9.47], [10.55, 5.56, 1.67], [10.61, 5.95, 8.88], [8.77, 8.53, 1.05], [3.27, 10.74, 7.98], [1.89, 9.86, 10.35], [6.89, 0.81, 8.33], [2.08, 7.67, 8.68], [5.82, 5.06, 4.01], [3.39, 4.91, 8.03], [6.82, 1.9, 2.63], [7.03, 0.12, 4.93], [4.39, 2.13, 7.87], [10.8, 10.26, 1.29], [8.92, 1.25, 4.14], [5.4, 4.42, 9.59], [0.25, 7.93, 3.06], [4.47, 8.49, 10.17], [4.56, 10.76, 3.93], [1.73, 10.55, 2.95], [6.92, 4.61, 1.26], [3.55, 4.64, 5.44]], "Si": [[9.54, 4.77, 8.47], [2.4, 2.78, 1.75], [10.45, 4.07, 2.39], [5.87, 7.84, 9.46], [2.52, 4.66, 6.68], [7.38, 7.73, 4.18]]}}, "density": {"method": "The volume that VASP's r²SCAN+rVV10 gave after the learned potential's quench.", "known_error": "It was 4% from the measured density (root mean square) in 45 oxide glasses and dense films.", "g_per_cm3": 2.75}, "thermal_conductivity": {"method": "Calculated by the harmonic theory of Allen and Feldman, in r²SCAN+rVV10 without spin, by our plane-wave PAW DFT code. That relaxed the cell's atoms again at its volume, to 0.003 eV/Å, and found its force constants by perturbation theory, at 500 eV and Γ. They were interpolated to 4×4×4 wavevectors, with the long-ranged forces of the Born charges. A mode's diffusivity sums its couplings to the others by the heat flux, and we gave that sum's delta function a Gaussian's standard deviation of 1.4 meV, which is four spacings of the lower half of the modes. The modes have Bose–Einstein statistics, and the structure is frozen at every temperature. Anharmonicity, the long free paths of sound waves, any electrons' heat and a film's interfaces are left out.", "known_error": "It usually reads low, and it failed its check on films. For about 55 bulk oxide glasses at room temperature, it gave a median 0.8 of the measured value, and 0.65 to 1.1 for eight in ten. About a quarter of those were measured as diffusivities, which we multiplied by our own heat capacities. For 19 oxide and nitride films the median was 0.8 too, but that range was 0.5 to 1.6, and it predicted the changes between one laboratory's films no better than assuming none. In–Zn and In–Ga–Zn oxides read 0.45 to 0.75, and no oxide of Hf or Zr could be checked. Other temperatures are nearly unchecked, and the cold values can be much lower still, as Si₃N₄'s was at 100 K.", "at_300_k_w_per_m_k": 1.1, "along_x_y_and_z_at_300_k_w_per_m_k": [1.14, 1.11, 1.05], "by_temperature_w_per_m_k": {"100 K": 0.49, "150 K": 0.724, "200 K": 0.891, "250 K": 1.01, "300 K": 1.1, "400 K": 1.21, "500 K": 1.28, "600 K": 1.32}}, "dielectric_response": {"method": "Perturbation theory in r²SCAN+rVV10 by our DFT code, on a shifted 2×2×2 mesh, with the ions' part from the harmonic modes at Γ. One soft mode can dominate that part in a cell.", "known_error": "These weren't themselves checked against measurements. In 356 oxide cells both constants were a median 2% above those of a method in VASP, whose static constant erred by about 25% against measured oxides. That one was 1.6 to 1.8 times too high for five of nine films with much La or Zr, and only 0.4 to 0.6 of the four highest measured constants, those of Nb₂O₅, SrTa₂O₆, LaLuO₃ and a bismuth borate.", "electronic_dielectric_constant": 2.59, "static_dielectric_constant": 6.85, "mean_born_charges_e": {"Al": 2.61, "Ca": 2.36, "O": -1.77, "Si": 3.12}}, "run_times": ["r²SCAN+rVV10 relaxation, perturbation theory with a field and Allen–Feldman sums in our DFT code (100 atoms): 374 s on 16 vCPUs (AMD EPYC)."]}